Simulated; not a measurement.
{"formula": "La2FeC4", "space_group": "Ibam", "property": "orbital make-up of the electronic states", "method": {"name": "r²SCAN, with Löwdin's projections of the states", "program": "our DFT code", "known_error": "In our tests on 61 crystals, our DFT code and VASP agreed within 0.05 eV on a centre and 1 point on a share nine times in ten, but another choice of orbitals often changes a share by 10 to 60% of itself, and typically moves a centre by 0.1 eV, or by 0.3 for an early metal's d and 0.7 for a metal's p."}, "notes": ["Our DFT code projects the states on free atoms' orbitals, made orthogonal by Löwdin's method, and our own script averages over energy, so counts and shares are approximate.", "A shell's centre is the mean energy of the middle 80% of its filled states, over all its element's atoms, and its marks are the means around their 10% and 90% points. Its count includes its share of the bonds, so a formally empty shell has one too.", "Energies are from the Fermi level, and states are counted down to −12 eV, or −17 for La 5d and C 2p. A shell may have gaps between its marks, so its centre is a mean and needn't be a level. Weight in a distant band can pull a mark far out, and the centre too.", "Densities of states are of both spins, and are converged to about 5%, except beside narrow peaks and in dips. Those at the Fermi level are averaged over about 0.1 eV, so beside a steep edge they take in its tail.", "The rest of the states lies in shells that aren't named, such as most elements' outer s, or in no orbital, as between the atoms. Most metals' empty p shells aren't projected on, so their neighbours' counts and shares take in part of that weight.", "The d shell of La is wide enough to take in part of the neighbours' states, so its weight in the filled states and at the Fermi level can be too high.", "The f shell of La is empty in the free atom, so its count is mixed in from other states, and its weight in the filled states and at the Fermi level depends much on the projection.", "The remaining notes are on the crystal's structure and ground state.", "r²SCAN puts the magnetic metals Cr, Fe and Co too low in energy beside many of their compounds, so one that has been made can seem unstable, most of all where that element is among its competing phases.", "r²SCAN can give a metal moments that are too large, or that the real one lacks, and can choose the wrong order."], "values": {"filled_shells": {"La 5d": {"electrons_per_atom": 1.8, "centre_eV": -3.2, "lower_mark_eV": -9.4, "upper_mark_eV": -0.5}, "La 4f": {"electrons_per_atom": 0.2, "centre_eV": -2.17, "lower_mark_eV": -5.8, "upper_mark_eV": -0.2}, "Fe 3d": {"electrons_per_atom": 6.6, "centre_eV": -2.5, "lower_mark_eV": -5.6, "upper_mark_eV": -0.6}, "C 2p": {"electrons_per_atom": 3.1, "centre_eV": -4.5, "lower_mark_eV": -9.9, "upper_mark_eV": -1.3}}, "states_at_the_fermi_level_per_eV_per_atom": 0.39, "mean_states_per_eV_per_atom_in_ranges_from_the_fermi_level": {"−1.5 to 0 eV": 0.48, "−0.3 to 0 eV": 0.46, "0 to 0.3 eV": 0.32, "0 to 1.5 eV": 0.44}, "shares_at_the_fermi_level_percent": {"Fe 3d": 32, "C 2p": 32, "La 5d": 22, "La 4f": 7, "the rest": 6}, "states_at_the_fermi_level_per_eV_per_atom_of_its_element": {"La 5d": 0.31, "La 4f": 0.092, "Fe 3d": 0.89, "C 2p": 0.22}}, "structure": {"cell": {"a": 7.622, "b": 10.551, "c": 5.314}, "sites": [["La", "8j", 0.1677, 0.3554, 0], ["Fe", "4a", 0, 0, 0.25], ["C", "8j", 0.1624, 0.0795, 0], ["C", "8j", 0.1683, 0.6176, 0]], "relaxed_in": "r²SCAN", "starting_structure": "a calculated one, made by putting other elements into a structure from the Materials Project or the Crystallography Open Database and relaxing it with the learned potential PET-OMat"}, "ground_state": {"method": "r²SCAN", "program": "our DFT code", "energy_above_hull_meV_per_atom": 60, "magnetic_order": "antiferromagnetic"}, "notes_on_the_results": {"notes": ["Within 1.5 eV of the Fermi level the density of states, per eV and atom and averaged over about 0.1 eV, is highest (0.67) at +1.15 eV. Within 1.5 eV of the Fermi level it is lowest (0.20) at the lower end of that range."]}, "run_times": {"this_property": ["Our DFT code, r²SCAN single point with density of states (14 atoms, 8×8×8 k-mesh, 15×15×15 k-mesh for the density of states, spin-polarised): 3.8 min on 16 vCPUs (AMD EPYC)."]}}